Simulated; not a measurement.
{"formula": "Rb", "space_group": "Im-3m", "property": "relaxed structure and ground state", "method": {"name": "vdW-DF3-opt2", "program": "VASP 6.6.1", "in_general": "The crystal is relaxed with density functional theory in VASP, a plane-wave PAW code, using vdW-DF3-opt2, a nonlocal van der Waals functional, with spin. DFT starts from a learned potential's guess (PET-MAD or PET-OMat) where that lies near the starting structure, and from the starting structure too where the guess goes far. A few collinear magnetic orders are tried wherever a moment survives, and the relaxation keeps the starting symmetry unless such an order lowers it. All this is at 0 K, for perfectly ordered crystals, without zero-point energy, spin–orbit coupling or a Hubbard U. VASP gives the energies, forces and stresses, and our own optimiser moves the atoms and the cell, with the stress corrected for the finite cutoff."}, "values": {"volume_Å3_per_atom": 83.78, "density_g_per_cm3": 1.69, "formation_energy_eV_per_atom": 0.0, "band_gap_eV": 0.0, "magnetic_order": "none"}, "structure": {"cell": {"a": 5.513}, "sites": [["Rb", "2a", 0, 0, 0]], "relaxed_in": "vdW-DF3-opt2", "starting_structure": "a measured one from the Crystallography Open Database", "before_relaxation": {"space_group": "Im-3m", "cell": {"a": 5.609}, "sites": [["Rb", "2a", 0, 0, 0]]}}, "measured": ["Measured at 77 K: a = 5.609 Å (Kelly and Pearson, Canadian Journal of Physics, 1955; COD 9012877). The relaxed volume is 5.0% smaller."], "notes_on_the_results": {"notes": ["Relaxed Rb: space group Im-3m, 1 atom in the primitive cell, 83.78 Å³ per atom, 1.69 g/cm³", "Neighbours: Rb has 8 Rb at 4.77 Å [cube].", "Formation energy: 0.000 eV per atom, from bcc Rb (space group Im-3m).", "Magnetism: no moments survive from a start with parallel spins. The first, coarse run had moments, which died in the relaxation.", "Band gap (vdW-DF3-opt2): none, so it is a metal. The density of states at the Fermi level, averaged over about 0.1 eV, is 0.90 per eV per atom."]}, "run_times": {"this_calculation": ["VASP, vdW-DF3-opt2 single point (1 atom, 4×4×4 k-mesh, spin-polarised, light settings): 10 s on 16 vCPUs (Intel Xeon).", "The learned potential PET-OMat, finite-difference Hessian to precondition DFT's relaxation, 3 runs (1 atom): 9 to 12 s each on 4 vCPUs (Intel Xeon), summing to 30 s.", "VASP, vdW-DF3-opt2 relaxation, 3 runs (1 atom): from 57 s (11×11×11 k-mesh, 3 steps) to 2.0 min (8×8×8 k-mesh, spin-polarised, 5 steps) on 16 vCPUs (AMD EPYC), summing to 4.8 min.", "VASP, vdW-DF3-opt2 single point with band energies (1 atom, 8×8×8 k-mesh, bands at 68 k-points): 26 s on 16 vCPUs (AMD EPYC).", "Together these used 88 vCPU-minutes."]}}